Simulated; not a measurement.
{"material": "amorphous SiO₂/largely crystalline HfO₂ with an oxide layer of 75% Sc and 25% Ta", "family": "dipole layers between amorphous silica and largely crystalline hafnia", "design": {"dopant": "Ta", "codopant": "Sc", "share": 75}, "added_cations_1e14_per_cm2": {"Sc": 5.44, "Ta": 1.81}, "method": "Learned potentials made this structure. NEP89 quenched the two films, and PET-MAD relaxed them, and then, with every mass set to 25 u, melted the middle of the stack at 5000 K, held it at 3200 K for 4.5 ps, cooled it to 1400 K in 9 ps and then to 100 K, and relaxed it. r²SCAN at 500 eV (PAW, Γ point, dipole correction) then relaxed it for up to 12 steps, towards 0.12 eV/Å. Atoms tagged 0 stayed where the potentials put them, and those tagged 2 moved as one body. The undoped stacks' and crystalline oxides' values were calculated beforehand in the DFT code, with the same PAW files. A threshold shift is the vacuum step of a blank, which is the same stack with a layer of HfO₂, less this stack's.", "check_against_measurements": "This method missed its check: for six elements, differences between mean shifts were 0.32 V off, where 0.25 was allowed and predicting no change gives 0.44. That supports a large change's direction, and not its size. The other quantities are unchecked. Measured with Sc alone, in other stacks: −0.05 V for a whole film of its oxide, with fixed charge taken out (Adachi et al., ECS Transactions 11(4), 157, 2007).", "limits": "There is no silicon channel, gate metal or fixed charge, and the layer was put at the interface by hand. The potentials have no explicit long-range electrostatics. PET-MAD's energies favour large dipoles more than r²SCAN's do, so it probably exaggerates differences between layers. The slab's free faces can set its gap. The melt's height is fixed by an assumed volume for each oxide, which the added thickness mostly repeats.", "note": "This is one small glass. Its step scatters from glass to glass by 0.6 to 1.2 V, depending on the layer, so only the mean of many is a prediction. A state's shares are as the DFT code divides it among the atoms, and another division would give other shares.", "zero_of_the_shifts": "The blank only adds HfO₂ to HfO₂, which should shift nothing, yet its vacuum step lies 0.26 ± 0.05 V from that of the stack with no layer, for an unknown cause. So the zero of these shifts is unsure by about that much, and those from the blank were mostly more negative than the measured ones. This layer's mean shift is negative from the blank and positive from the stack with no layer, so the calculation doesn't show which way it moves a threshold.", "threshold_shift_of_all_cells_V": {"mean": -0.131, "standard_error": 0.081, "cells": 126, "mean_from_the_stack_with_no_layer": 0.129}, "r2SCAN": {"vacuum_step_hafnia_less_silica_eV": -2.299, "slab_gap_eV": 4.131, "highest_filled_state_shares": {"Si": 0.03, "O": 0.95, "Hf": 0.0, "Sc": 0.01, "Ta": 0.0}, "lowest_empty_state_shares": {"Si": 0.0, "O": 0.4, "Hf": 0.6, "Sc": 0.0, "Ta": 0.0}, "threshold_shift_V": 0.605, "largest_force_left_eV_per_angstrom": 0.104, "dopants": {"Sc": {"effective_coordination_number": 4.77, "oxygen_bond_angstrom": 2.077, "share_of_its_oxygens_on_Si": 0.44, "share_of_its_oxygens_on_Hf": 0.56}, "Ta": {"effective_coordination_number": 4.34, "oxygen_bond_angstrom": 1.899, "share_of_its_oxygens_on_Si": 0.5, "share_of_its_oxygens_on_Hf": 0.2}}, "Si_O_Si_bridges": 39, "oxygens_on_one_Si": 18, "O_O_bonds": 0}, "structure_from_the_learned_potentials": {"cell_angstrom": [10.5, 10.5, 29.0], "elements": "Si O O O O O Si O O O O O Si Si O Si O O O Si O O O Si O Si Si Si O O Si Si O Si Si Si O O O Si Si O Si O O Si O O O O O Si O Si O O O O Si O Si O Si O O O O O O O O O O O O O O O Hf Hf O O O O O Hf Hf Hf Hf O O O O O O O Hf O Hf Hf O Hf O Hf Hf O O O O O Hf O O O O O O Hf O O O Hf O O Hf Hf O Hf O O Hf O Hf Hf O Hf O O O O O O Hf Hf O Sc O Sc O Ta O O Sc O O Sc O O O O O O O Sc Sc Ta", "tags": "1101111100111111100001001000011101100010000010000010101010100010111001111112221212212121112122112122222122211121121221121211111222122122111222111111111111111111111111", "positions_angstrom": [[9.381, 0.944, 11.534], [1.606, 7.224, 18.299], [5.498, 1.942, 7.799], [1.802, 6.181, 12.994], [8.329, 1.918, 12.319], [2.102, 5.333, 10.419], [2.346, 6.601, 9.446], [8.715, 4.726, 16.175], [8.62, 5.064, 6.7], [3.021, 6.167, 8.006], [3.877, 1.07, 12.59], [7.962, 4.407, 11.661], [3.446, 8.61, 11.601], [7.393, 3.221, 12.619], [4.253, 5.735, 12.182], [7.514, 3.626, 15.8], [6.668, 6.62, 11.5], [2.45, 4.68, 5.796], [6.457, 4.384, 8.028], [3.416, 8.642, 6.26], [3.221, 0.674, 7.439], [8.139, 5.803, 9.344], [1.993, 8.897, 7.056], [6.089, 3.212, 6.977], [2.377, 1.981, 14.181], [8.752, 9.887, 7.322], [2.376, 6.126, 6.491], [6.188, 8.374, 7.811], [5.011, 3.895, 5.974], [3.916, 1.775, 9.934], [2.659, 5.348, 11.953], [4.379, 0.715, 11.079], [9.232, 0.253, 6.022], [8.075, 5.89, 10.975], [10.331, 4.833, 15.917], [0.744, 7.982, 7.583], [3.233, 3.182, 7.792], [9.786, 8.64, 7.494], [1.022, 7.485, 9.105], [7.53, 5.58, 7.815], [8.826, 3.444, 6.601], [0.48, 1.343, 7.639], [0.002, 1.269, 6.08], [3.533, 9.895, 5.23], [7.688, 8.562, 13.302], [3.462, 3.5, 6.193], [7.404, 2.807, 6.129], [4.726, 8.61, 7.194], [8.807, 0.345, 8.641], [3.287, 2.171, 5.286], [5.774, 6.657, 14.155], [3.953, 1.818, 8.341], [1.86, 2.493, 16.628], [2.821, 0.724, 5.833], [2.756, 3.761, 12.268], [9.991, 2.781, 5.673], [5.766, 3.003, 12.453], [9.069, 2.975, 8.143], [5.448, 6.738, 12.553], [6.768, 6.92, 7.393], [9.789, 1.638, 8.7], [0.836, 6.633, 6.653], [1.176, 2.316, 15.224], [7.237, 9.408, 7.148], [3.232, 7.51, 10.446], [10.037, 1.771, 10.28], [0.262, 3.616, 14.908], [3.229, 7.18, 5.579], [1.272, 0.677, 5.319], [9.22, 6.871, 11.541], [7.497, 3.633, 14.19], [6.254, 8.552, 9.399], [4.273, 6.494, 17.786], [3.678, 1.846, 20.127], [8.933, 1.762, 20.111], [10.075, 5.392, 23.721], [2.018, 5.398, 23.76], [7.586, 3.649, 21.952], [2.45, 1.787, 18.313], [0.87, 0.142, 23.341], [0.377, 0.898, 15.101], [10.112, 3.641, 21.763], [2.019, 8.891, 23.76], [1.029, 5.254, 19.734], [4.82, 5.404, 23.702], [10.416, 0.14, 19.645], [3.45, 8.896, 22.226], [10.144, 3.79, 19.644], [2.383, 5.456, 17.959], [6.187, 5.109, 19.39], [4.821, 1.903, 23.704], [1.083, 8.994, 19.889], [10.112, 7.143, 21.764], [4.861, 7.148, 21.743], [9.187, 0.118, 17.987], [3.761, 0.246, 18.057], [8.703, 5.399, 22.248], [1.821, 8.8, 16.14], [8.703, 1.899, 22.248], [0.87, 7.144, 23.342], [7.588, 7.151, 21.952], [6.111, 0.152, 23.335], [4.82, 8.901, 23.7], [1.643, 7.269, 14.705], [0.872, 3.643, 23.342], [2.332, 0.144, 21.942], [4.86, 3.647, 21.747], [3.414, 9.954, 10.738], [8.966, 5.507, 20.105], [3.679, 5.427, 20.127], [6.113, 3.65, 23.335], [2.525, 8.756, 12.924], [8.539, 8.971, 16.128], [7.26, 5.401, 23.765], [0.232, 8.838, 14.16], [2.335, 3.647, 21.945], [10.075, 8.9, 23.72], [8.029, 8.795, 18.183], [6.352, 4.394, 16.671], [2.022, 1.893, 23.76], [3.47, 3.65, 18.208], [6.113, 7.151, 23.332], [6.065, 2.113, 19.277], [0.9, 2.102, 19.56], [5.0, 6.954, 19.587], [0.063, 7.13, 19.676], [1.177, 0.118, 17.93], [3.452, 1.896, 22.228], [7.263, 1.903, 23.77], [7.584, 0.153, 21.954], [4.838, 3.684, 19.668], [7.26, 8.902, 23.766], [3.451, 5.398, 22.228], [5.004, 0.233, 19.59], [2.332, 7.146, 21.941], [8.702, 8.902, 22.246], [9.02, 8.957, 20.024], [2.767, 5.97, 15.883], [5.757, 9.284, 15.476], [4.859, 0.149, 21.747], [10.08, 1.893, 23.716], [10.111, 0.14, 21.761], [7.723, 5.614, 18.141], [7.801, 1.68, 18.337], [7.698, 2.145, 16.389], [4.915, 5.673, 15.899], [6.682, 10.284, 18.61], [1.625, 0.038, 13.515], [0.048, 6.289, 15.286], [7.048, 8.179, 15.115], [9.266, 7.096, 18.1], [6.898, 6.901, 16.595], [6.777, 9.157, 11.153], [0.181, 0.411, 12.346], [5.923, 0.37, 11.074], [10.499, 9.77, 16.136], [6.824, 7.488, 19.108], [8.672, 9.988, 11.252], [0.525, 4.644, 17.373], [8.502, 3.652, 18.453], [4.97, 8.292, 12.187], [4.076, 8.833, 19.87], [4.416, 3.926, 14.782], [2.422, 9.045, 18.159], [9.514, 8.559, 12.539], [4.02, 2.915, 13.316]]}, "structure_after_r2SCAN": {"cell_angstrom": [10.5, 10.5, 29.0], "elements": "Si O O O O O Si O O O O O Si Si O Si O O O Si O O O Si O Si Si Si O O Si Si O Si Si Si O O O Si Si O Si O O Si O O O O O Si O Si O O O O Si O Si O Si O O O O O O O O O O O O O O O Hf Hf O O O O O Hf Hf Hf Hf O O O O O O O Hf O Hf Hf O Hf O Hf Hf O O O O O Hf O O O O O O Hf O O O Hf O O Hf Hf O Hf O O Hf O Hf Hf O Hf O O O O O O Hf Hf O Sc O Sc O Ta O O Sc O O Sc O O O O O O O Sc Sc Ta", "tags": "1101111100111111100001001000011101100010000010000010101010100010111001111112221212212121112122112122222122211121121221121211111222122122111222111111111111111111111111", "positions_angstrom": [[9.523, 0.828, 11.471], [1.853, 7.066, 18.12], [5.498, 1.942, 7.799], [2.044, 6.04, 12.888], [8.469, 1.767, 12.29], [2.121, 5.223, 10.33], [2.328, 6.545, 9.426], [8.878, 4.61, 16.007], [8.62, 5.064, 6.7], [3.021, 6.167, 8.006], [4.054, 0.897, 12.536], [8.135, 4.256, 11.516], [3.59, 8.495, 11.53], [7.539, 3.094, 12.483], [4.436, 5.56, 11.971], [7.687, 3.499, 15.633], [6.847, 6.49, 11.422], [2.45, 4.68, 5.796], [6.457, 4.384, 8.028], [3.416, 8.642, 6.26], [3.221, 0.674, 7.439], [8.248, 5.779, 9.282], [1.993, 8.897, 7.056], [6.089, 3.212, 6.977], [2.495, 1.88, 14.016], [8.752, 9.887, 7.322], [2.376, 6.126, 6.491], [6.188, 8.374, 7.811], [5.011, 3.895, 5.974], [3.962, 1.704, 9.933], [2.826, 5.196, 11.8], [4.517, 0.603, 10.994], [9.232, 0.253, 6.022], [8.245, 5.772, 10.903], [10.49, 4.723, 15.732], [0.744, 7.982, 7.583], [3.233, 3.182, 7.792], [9.786, 8.64, 7.494], [1.027, 7.472, 9.112], [7.53, 5.58, 7.815], [8.826, 3.444, 6.601], [0.48, 1.343, 7.639], [0.002, 1.269, 6.08], [3.533, 9.895, 5.23], [7.833, 8.445, 13.161], [3.462, 3.5, 6.193], [7.404, 2.807, 6.129], [4.726, 8.61, 7.194], [8.807, 0.345, 8.641], [3.287, 2.171, 5.286], [5.905, 6.504, 14.008], [3.953, 1.818, 8.341], [1.972, 2.399, 16.463], [2.821, 0.724, 5.833], [2.93, 3.606, 12.099], [9.991, 2.781, 5.673], [5.919, 2.871, 12.301], [9.069, 2.975, 8.143], [5.589, 6.583, 12.408], [6.768, 6.92, 7.393], [9.789, 1.638, 8.7], [0.836, 6.633, 6.653], [1.297, 2.203, 15.056], [7.237, 9.408, 7.148], [3.261, 7.387, 10.431], [10.127, 1.739, 10.259], [0.371, 3.487, 14.729], [3.229, 7.18, 5.579], [1.272, 0.677, 5.319], [9.404, 6.725, 11.489], [7.626, 3.572, 14.034], [6.255, 8.494, 9.398], [4.486, 6.325, 17.58], [3.895, 1.69, 19.895], [9.151, 1.589, 19.881], [10.312, 5.23, 23.488], [2.255, 5.235, 23.528], [7.823, 3.487, 21.72], [2.665, 1.633, 18.084], [1.107, -0.02, 23.108], [0.525, 0.772, 14.951], [10.349, 3.479, 21.531], [2.256, 8.729, 23.528], [1.249, 5.096, 19.538], [5.057, 5.241, 23.469], [10.641, -0.011, 19.422], [3.687, 8.734, 21.993], [10.37, 3.633, 19.406], [2.584, 5.288, 17.766], [6.398, 4.957, 19.195], [5.058, 1.741, 23.471], [1.304, 8.846, 19.675], [10.349, 6.981, 21.532], [5.098, 6.986, 21.511], [9.413, -0.048, 17.758], [3.987, 0.103, 17.82], [8.94, 5.237, 22.016], [2.014, 8.678, 15.97], [8.94, 1.737, 22.015], [1.107, 6.982, 23.11], [7.825, 6.989, 21.72], [6.348, -0.011, 23.103], [5.057, 8.739, 23.467], [1.83, 7.147, 14.551], [1.109, 3.481, 23.11], [2.569, -0.019, 21.71], [5.097, 3.484, 21.515], [3.577, 9.827, 10.652], [9.19, 5.355, 19.874], [3.894, 5.259, 19.899], [6.35, 3.488, 23.102], [2.698, 8.642, 12.868], [8.672, 8.856, 15.928], [7.497, 5.239, 23.532], [0.392, 8.713, 14.032], [2.572, 3.484, 21.713], [10.312, 8.738, 23.487], [8.232, 8.627, 17.979], [6.532, 4.242, 16.524], [2.259, 1.731, 23.527], [3.694, 3.489, 17.973], [6.35, 6.989, 23.1], [6.275, 1.952, 19.027], [1.124, 1.958, 19.346], [5.215, 6.795, 19.365], [0.289, 6.979, 19.453], [1.402, -0.024, 17.73], [3.688, 1.734, 21.996], [7.5, 1.74, 23.538], [7.821, -0.009, 21.721], [5.059, 3.523, 19.43], [7.497, 8.74, 23.533], [3.688, 5.236, 21.995], [5.217, 0.082, 19.348], [2.569, 6.984, 21.708], [8.939, 8.74, 22.014], [9.241, 8.807, 19.808], [2.936, 5.833, 15.713], [5.854, 9.145, 15.306], [5.096, -0.013, 21.514], [10.317, 1.731, 23.484], [10.348, -0.022, 21.528], [7.934, 5.466, 17.952], [8.018, 1.51, 18.116], [7.904, 2.005, 16.18], [5.079, 5.497, 15.718], [6.904, 10.126, 18.399], [1.796, -0.081, 13.415], [0.217, 6.166, 15.085], [7.162, 8.059, 14.949], [9.496, 6.959, 17.877], [7.098, 6.773, 16.422], [6.91, 9.086, 11.102], [0.338, 0.254, 12.228], [6.067, 0.304, 10.966], [10.658, 9.624, 15.971], [7.049, 7.324, 18.924], [8.818, 9.88, 11.152], [0.689, 4.538, 17.186], [8.712, 3.482, 18.254], [5.109, 8.139, 12.082], [4.291, 8.68, 19.643], [4.566, 3.764, 14.647], [2.65, 8.894, 17.946], [9.684, 8.452, 12.415], [4.176, 2.766, 13.175]]}, "run_times": ["melt and quench of 2 cells with the learned potential PET-MAD, 64 runs (166 atoms): 2,144 to 5,477 s each on 4 vCPUs (AMD EPYC, Intel Xeon).", "r²SCAN relaxation, 127 runs (166 atoms): 121 to 1,001 s each on 16 vCPUs (AMD EPYC, Intel Xeon).", "HSE06 single point, 4 runs (166 atoms): 422 to 528 s each on 16 vCPUs (AMD EPYC)."]}